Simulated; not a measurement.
{"material": "amorphous SiO₂/largely crystalline HfO₂ with an oxide layer of 75% Mo and 25% Ba", "family": "dipole layers between amorphous silica and largely crystalline hafnia", "design": {"dopant": "Mo", "codopant": "Ba", "share": 25}, "added_cations_1e14_per_cm2": {"Ba": 1.81, "Mo": 5.44}, "method": "Learned potentials made this structure. NEP89 quenched the two films, and PET-MAD relaxed them, and then, with every mass set to 25 u, melted the middle of the stack at 5000 K, held it at 3200 K for 4.5 ps, cooled it to 1400 K in 9 ps and then to 100 K, and relaxed it. r²SCAN at 500 eV (PAW, Γ point, dipole correction) then relaxed it for up to 12 steps, towards 0.12 eV/Å. Atoms tagged 0 stayed where the potentials put them, and those tagged 2 moved as one body. The undoped stacks' and crystalline oxides' values were calculated beforehand in the DFT code, with the same PAW files. A threshold shift is the vacuum step of a blank, which is the same stack with a layer of HfO₂, less this stack's.", "check_against_measurements": "This method missed its check: for six elements, differences between mean shifts were 0.32 V off, where 0.25 was allowed and predicting no change gives 0.44. That supports a large change's direction, and not its size. The other quantities are unchecked. No measured shift was compared for Ba. No measured shift was compared for Mo.", "limits": "There is no silicon channel, gate metal or fixed charge, and the layer was put at the interface by hand. The potentials have no explicit long-range electrostatics. PET-MAD's energies favour large dipoles more than r²SCAN's do, so it probably exaggerates differences between layers. The slab's free faces can set its gap. The melt's height is fixed by an assumed volume for each oxide, which the added thickness mostly repeats.", "note": "This is one small glass. Its step scatters from glass to glass by 0.6 to 1.2 V, depending on the layer, so only the mean of many is a prediction. A state's shares are as the DFT code divides it among the atoms, and another division would give other shares.", "zero_of_the_shifts": "The blank only adds HfO₂ to HfO₂, which should shift nothing, yet its vacuum step lies 0.26 ± 0.05 V from that of the stack with no layer, for an unknown cause. So the zero of these shifts is unsure by about that much, and those from the blank were mostly more negative than the measured ones.", "threshold_shift_of_all_cells_V": {"mean": -0.727, "standard_error": 0.089, "cells": 125, "mean_from_the_stack_with_no_layer": -0.458}, "r2SCAN": {"vacuum_step_hafnia_less_silica_eV": -0.295, "slab_gap_eV": 1.849, "highest_filled_state_shares": {"O": 0.95, "Si": 0.0, "Hf": 0.05, "Mo": 0.0, "Ba": 0.0}, "lowest_empty_state_shares": {"O": 0.39, "Si": 0.0, "Hf": 0.02, "Mo": 0.59, "Ba": 0.0}, "threshold_shift_V": -1.324, "largest_force_left_eV_per_angstrom": 0.101, "dopants": {"Ba": {"effective_coordination_number": 5.42, "oxygen_bond_angstrom": 2.699, "share_of_its_oxygens_on_Si": 0.2, "share_of_its_oxygens_on_Hf": 0.1}, "Mo": {"effective_coordination_number": 4.05, "oxygen_bond_angstrom": 1.794, "share_of_its_oxygens_on_Si": 0.13, "share_of_its_oxygens_on_Hf": 0.35}}, "Si_O_Si_bridges": 46, "oxygens_on_one_Si": 4, "O_O_bonds": 0}, "structure_from_the_learned_potentials": {"cell_angstrom": [10.5, 10.5, 31.0], "elements": "O O O O O O Si Si O Si Si O Si Si O O O Si O O O O O Si O Si O O O O O O Si O O Si Si Si O Si O O O O Si O O O Si O O Si Si Si O Si O O O Si O Si O O O Si O O O Si O O O Hf O Hf O O Hf O O O O O Hf Hf O O O O O O Hf O Hf O O O O Hf O O O O O O Hf Hf Hf Hf O O Hf O O O Hf Hf O O O Hf O O O Hf Hf Hf O Hf O O O Hf Hf O O Hf O O O O O Hf O O O O O Mo O Mo O O O O O Mo O O Mo O Ba Mo O O O O O Ba Mo O", "tags": "0100101101011100000011111000011001011101100101010000111000100011111111112112211222121222121121121111222111121211222221222121222221211211121121111111111111111111111111111111", "positions_angstrom": [[6.141, 8.973, 7.619], [1.547, 4.842, 9.944], [9.391, 1.949, 9.379], [10.166, 5.298, 6.573], [1.067, 7.604, 10.066], [6.963, 2.756, 8.732], [8.386, 3.184, 9.433], [8.019, 0.98, 12.886], [1.742, 6.793, 5.801], [4.551, 9.785, 10.872], [8.683, 5.002, 7.179], [8.113, 7.848, 12.174], [7.189, 3.75, 11.962], [1.663, 6.923, 13.629], [5.403, 3.307, 6.774], [3.148, 7.397, 7.978], [1.824, 9.548, 8.302], [3.17, 6.574, 6.573], [3.683, 3.306, 8.752], [4.172, 9.455, 9.368], [7.75, 5.179, 12.597], [5.742, 7.749, 13.239], [9.688, 6.056, 10.913], [2.822, 1.574, 11.29], [4.622, 6.364, 11.19], [0.199, 6.823, 6.324], [8.494, 9.266, 6.895], [4.538, 7.1, 5.845], [6.724, 8.22, 5.324], [2.03, 0.652, 12.418], [4.265, 0.879, 11.06], [7.877, 6.436, 6.958], [0.592, 8.653, 8.889], [3.059, 3.208, 11.508], [10.077, 9.801, 9.373], [9.021, 0.431, 9.873], [0.802, 6.141, 10.745], [4.672, 6.596, 12.824], [7.638, 0.006, 9.133], [8.226, 6.348, 11.527], [6.149, 3.105, 15.312], [3.407, 5.007, 6.825], [8.854, 4.558, 8.753], [1.876, 1.925, 9.967], [5.357, 8.448, 6.262], [4.512, 5.274, 16.108], [4.016, 9.436, 6.604], [1.42, 8.546, 13.334], [8.147, 7.855, 6.113], [7.968, 3.675, 6.494], [6.979, 1.038, 6.786], [7.304, 10.127, 7.607], [2.549, 9.677, 13.085], [5.708, 5.546, 10.245], [3.564, 9.079, 11.961], [4.506, 4.257, 7.74], [0.11, 7.644, 7.725], [5.345, 5.358, 8.654], [3.317, 6.79, 13.671], [3.329, 9.028, 8.053], [9.567, 7.525, 5.345], [6.842, 2.643, 7.122], [5.919, 4.108, 10.994], [7.139, 10.129, 13.328], [3.507, 3.035, 14.41], [6.795, 8.76, 12.504], [0.002, 8.969, 18.222], [9.001, 1.333, 14.075], [7.125, 6.334, 10.312], [2.495, 3.487, 9.93], [1.364, 6.088, 12.248], [8.749, 0.533, 11.472], [10.33, 3.629, 25.674], [3.472, 9.497, 20.294], [10.438, 7.886, 21.631], [10.328, 10.319, 24.149], [5.079, 9.201, 23.861], [4.542, 5.728, 19.901], [5.07, 6.867, 21.565], [5.078, 6.479, 23.662], [5.079, 3.949, 23.852], [6.826, 3.63, 25.672], [3.284, 2.582, 21.866], [8.578, 9.204, 23.856], [5.123, 1.568, 21.568], [6.828, 5.068, 24.142], [10.331, 6.435, 25.614], [10.326, 1.186, 25.626], [1.972, 8.75, 16.234], [1.578, 9.199, 23.857], [10.338, 5.354, 21.979], [3.32, 5.341, 22.043], [1.578, 7.727, 25.246], [3.411, 0.108, 22.0], [3.19, 4.01, 20.447], [8.579, 3.954, 23.86], [5.125, 8.256, 20.024], [1.855, 8.071, 19.727], [4.775, 0.632, 16.474], [6.86, 9.362, 20.257], [5.086, 1.228, 23.665], [8.578, 6.482, 23.659], [3.325, 8.875, 25.676], [6.859, 0.095, 21.973], [3.306, 7.929, 21.752], [8.67, 0.123, 20.028], [6.962, 4.037, 20.299], [1.578, 2.48, 25.251], [8.629, 6.756, 21.497], [5.078, 7.728, 25.249], [1.567, 5.364, 20.081], [5.087, 3.148, 20.177], [10.331, 5.066, 24.143], [3.329, 6.433, 25.618], [1.583, 6.476, 23.66], [10.327, 8.877, 25.673], [3.328, 10.314, 24.148], [10.339, 9.409, 20.295], [6.828, 6.436, 25.617], [6.829, 8.878, 25.675], [8.58, 1.234, 23.665], [1.527, 1.494, 21.56], [1.58, 3.947, 23.856], [8.59, 5.366, 20.091], [3.33, 3.627, 25.673], [3.329, 5.065, 24.143], [8.578, 7.732, 25.244], [5.08, 2.482, 25.247], [3.331, 1.185, 25.617], [8.603, 1.489, 21.524], [1.574, 1.227, 23.668], [6.254, 4.825, 18.238], [8.612, 8.113, 19.889], [6.829, 10.32, 24.15], [10.326, 4.105, 20.193], [10.303, 0.111, 22.031], [1.54, 4.012, 16.109], [8.579, 2.481, 25.251], [5.156, 0.269, 20.024], [10.29, 2.647, 21.718], [6.833, 1.187, 25.625], [6.696, 5.354, 21.874], [6.908, 2.634, 21.81], [1.63, 6.71, 21.544], [1.572, 0.051, 20.166], [8.54, 2.854, 19.875], [2.041, 1.231, 16.358], [6.053, 9.301, 11.159], [1.56, 2.858, 19.995], [3.181, 10.469, 16.363], [6.988, 2.313, 12.709], [4.584, 5.384, 18.047], [8.741, 6.812, 17.119], [7.186, 9.256, 18.107], [8.434, 3.443, 10.999], [9.487, 4.244, 15.368], [5.255, 5.142, 13.391], [2.001, 7.92, 17.816], [3.277, 10.081, 14.466], [3.644, 7.049, 17.773], [8.779, 8.47, 17.567], [3.139, 9.708, 18.128], [0.717, 2.559, 14.113], [0.161, 4.981, 16.411], [8.881, 9.352, 16.081], [0.866, 6.296, 14.85], [6.886, 7.885, 21.744], [10.225, 4.378, 18.052], [3.497, 4.063, 18.23], [7.449, 1.012, 16.343], [4.819, 4.058, 14.806], [0.977, 6.575, 17.483]]}, "structure_after_r2SCAN": {"cell_angstrom": [10.5, 10.5, 31.0], "elements": "O O O O O O Si Si O Si Si O Si Si O O O Si O O O O O Si O Si O O O O O O Si O O Si Si Si O Si O O O O Si O O O Si O O Si Si Si O Si O O O Si O Si O O O Si O O O Si O O O Hf O Hf O O Hf O O O O O Hf Hf O O O O O O Hf O Hf O O O O Hf O O O O O O Hf Hf Hf Hf O O Hf O O O Hf Hf O O O Hf O O O Hf Hf Hf O Hf O O O Hf Hf O O Hf O O O O O Hf O O O O O Mo O Mo O O O O O Mo O O Mo O Ba Mo O O O O O Ba Mo O", "tags": "0100101101011100000011111000011001011101100101010000111000100011111111112112211222121222121121121111222111121211222221222121222221211211121121111111111111111111111111111111", "positions_angstrom": [[6.141, 8.973, 7.619], [1.557, 4.91, 9.956], [9.391, 1.949, 9.379], [10.166, 5.298, 6.573], [1.085, 7.641, 10.072], [6.963, 2.756, 8.732], [8.386, 3.184, 9.432], [8.076, 1.037, 12.866], [1.742, 6.793, 5.801], [4.554, 9.864, 10.855], [8.683, 5.002, 7.179], [8.115, 7.906, 12.138], [7.208, 3.787, 11.951], [1.689, 7.082, 13.621], [5.403, 3.307, 6.774], [3.148, 7.397, 7.978], [1.824, 9.548, 8.302], [3.17, 6.574, 6.573], [3.683, 3.306, 8.752], [4.172, 9.455, 9.368], [7.773, 5.218, 12.577], [5.754, 7.839, 13.215], [9.694, 6.096, 10.898], [2.797, 1.647, 11.239], [4.64, 6.434, 11.164], [0.199, 6.823, 6.324], [8.494, 9.266, 6.895], [4.538, 7.1, 5.845], [6.724, 8.22, 5.324], [1.994, 0.745, 12.349], [4.233, 0.955, 10.972], [7.877, 6.436, 6.958], [0.592, 8.653, 8.889], [3.069, 3.269, 11.477], [10.077, 9.801, 9.373], [9.025, 0.432, 9.867], [0.809, 6.194, 10.77], [4.685, 6.685, 12.8], [7.638, 0.006, 9.133], [8.232, 6.398, 11.512], [6.348, 3.311, 15.268], [3.407, 5.007, 6.825], [8.854, 4.558, 8.753], [1.834, 2.015, 9.937], [5.357, 8.448, 6.262], [4.764, 5.505, 16.114], [4.016, 9.436, 6.604], [1.447, 8.692, 13.32], [8.147, 7.855, 6.113], [7.968, 3.675, 6.494], [6.979, 1.038, 6.786], [7.304, 10.127, 7.607], [2.566, 9.829, 13.071], [5.718, 5.582, 10.241], [3.584, 9.186, 11.969], [4.506, 4.257, 7.74], [0.11, 7.644, 7.725], [5.345, 5.358, 8.654], [3.332, 6.901, 13.64], [3.329, 9.028, 8.053], [9.567, 7.525, 5.345], [6.842, 2.643, 7.122], [5.934, 4.146, 10.99], [7.206, 10.184, 13.341], [3.658, 3.169, 14.551], [6.819, 8.842, 12.491], [0.377, 9.236, 18.235], [9.082, 1.442, 14.012], [7.136, 6.367, 10.293], [2.491, 3.551, 9.917], [1.343, 6.194, 12.282], [8.762, 0.533, 11.457], [10.701, 4.062, 25.673], [3.831, 9.875, 20.289], [10.814, 8.289, 21.608], [10.699, 10.752, 24.148], [5.45, 9.634, 23.861], [4.959, 6.108, 19.856], [5.438, 7.269, 21.569], [5.449, 6.912, 23.662], [5.45, 4.382, 23.852], [7.197, 4.063, 25.671], [3.645, 2.988, 21.884], [8.949, 9.637, 23.855], [5.49, 1.956, 21.567], [7.199, 5.501, 24.142], [10.702, 6.868, 25.613], [10.697, 1.619, 25.625], [2.31, 8.952, 16.217], [1.948, 9.632, 23.856], [10.704, 5.773, 21.983], [3.723, 5.765, 22.022], [1.948, 8.16, 25.245], [3.776, 0.52, 21.98], [3.553, 4.382, 20.458], [8.95, 4.387, 23.859], [5.486, 8.633, 20.009], [2.269, 8.372, 19.712], [4.932, 0.848, 16.285], [7.215, 9.745, 20.246], [5.457, 1.661, 23.664], [8.949, 6.915, 23.659], [3.696, 9.308, 25.675], [7.22, 0.51, 21.951], [3.674, 8.346, 21.758], [9.032, 0.505, 20.014], [7.33, 4.423, 20.32], [1.949, 2.913, 25.25], [8.996, 7.155, 21.5], [5.449, 8.161, 25.248], [1.938, 5.729, 20.108], [5.457, 3.52, 20.2], [10.702, 5.499, 24.142], [3.7, 6.866, 25.617], [1.954, 6.909, 23.659], [10.698, 9.31, 25.672], [3.699, 10.746, 24.147], [10.686, 9.805, 20.29], [7.199, 6.869, 25.616], [7.2, 9.31, 25.674], [8.95, 1.667, 23.664], [1.897, 1.871, 21.557], [1.951, 4.38, 23.855], [8.951, 5.754, 20.107], [3.701, 4.06, 25.672], [3.7, 5.498, 24.142], [8.948, 8.165, 25.244], [5.451, 2.915, 25.246], [3.702, 1.618, 25.616], [8.966, 1.886, 21.527], [1.945, 1.66, 23.667], [6.626, 5.066, 18.188], [8.976, 8.489, 19.871], [7.2, 10.752, 24.149], [10.692, 4.484, 20.233], [10.667, 0.514, 22.016], [1.769, 4.331, 16.1], [8.95, 2.914, 25.25], [5.51, 0.65, 20.005], [10.661, 3.044, 21.742], [7.204, 1.62, 25.624], [7.054, 5.773, 21.869], [7.278, 3.049, 21.832], [2.003, 7.103, 21.552], [1.936, 0.399, 20.16], [8.903, 3.24, 19.906], [2.164, 1.453, 16.433], [6.065, 9.416, 11.163], [1.927, 3.224, 20.006], [3.327, 10.705, 16.336], [7.014, 2.344, 12.687], [4.967, 5.642, 18.053], [9.148, 7.099, 17.12], [7.55, 9.563, 18.086], [8.45, 3.47, 10.989], [9.695, 4.368, 15.488], [5.268, 5.24, 13.354], [2.4, 8.142, 17.838], [3.281, 10.369, 14.4], [4.049, 7.346, 17.743], [9.166, 8.761, 17.588], [3.439, 10.007, 18.098], [0.869, 2.608, 14.334], [0.362, 5.254, 16.429], [9.281, 9.646, 16.103], [0.89, 6.551, 14.881], [7.256, 8.302, 21.737], [10.54, 4.699, 18.102], [3.843, 4.351, 18.27], [7.547, 1.111, 16.26], [4.966, 4.226, 14.851], [1.376, 6.811, 17.503]]}, "run_times": ["melt and quench of 2 cells with the learned potential PET-MAD, 64 runs (172 atoms): 2,215 to 5,011 s each on 4 vCPUs (AMD EPYC, Intel Xeon).", "r²SCAN relaxation, 128 runs (172 atoms): 112 to 2,247 s each on 16 vCPUs (AMD EPYC, Intel Xeon).", "HSE06 single point, 4 runs (172 atoms): 556 to 752 s each on 16 vCPUs (AMD EPYC, Intel Xeon)."]}